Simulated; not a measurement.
{"formula": "Sr2MnCu3As4", "space_group": "P-4m2", "property": "altermagnetism and spin splitting", "method": {"name": "r²SCAN", "program": "dft", "known_error": "Its classing of a given order agreed with a second analysis for all 137 antiferromagnets in our tests, so it is as sure as the calculated order and structure."}, "notes": ["In the calculated order, spins are opposed in all of the Mn–Mn pairs at 4.33 Å and in none at 6.12 Å. The real crystal's pattern can be another.", "The remaining notes are on the crystal's structure and ground state.", "r²SCAN can give a metal moments that are too large, or that the real one lacks, and can choose the wrong order."], "structure": {"cell": {"a": 4.327, "c": 10.232}, "sites": [["Sr", "2g", 0, 0.5, 0.2583], ["Mn", "1a", 0, 0, 0], ["Cu", "1b", 0.5, 0.5, 0], ["Cu", "2g", 0, 0.5, 0.6214], ["As", "1c", 0.5, 0.5, 0.5], ["As", "1d", 0, 0, 0.5], ["As", "2g", 0, 0.5, 0.8631]], "relaxed_in": "r²SCAN", "starting_structure": "a calculated one from the Alexandria database"}, "values": {"is_altermagnet": false, "largest_spin_moment_within_a_sphere_μB": 3.97}, "ground_state": {"method": "r²SCAN", "program": "dft", "energy_above_hull_meV_per_atom": 9, "magnetic_order": "antiferromagnetic"}, "notes_on_the_results": {"notes": ["It isn't an altermagnet, since a translation takes one spin's atoms to the other's, which makes the two spins' bands the same at every k-point. None of the orders that were searched is one."]}}